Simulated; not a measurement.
{"formula": "Pt3AgB", "space_group": "P-6m2", "property": "Bader charges", "method": {"name": "r²SCAN, with Bader's analysis of the density", "program": "our DFT code", "known_error": "In our tests on over 100 crystals, our DFT code's and VASP's mean charges of an element differed by 0.01 e in the median, and by about 0.3 e at most, in perchlorates, where our DFT code's match a calculation with all the electrons."}, "notes": ["A Bader charge is not an oxidation state: in a salt it's usually smaller, and in an alloy it also counts how the atoms share the space.", "Our own script averages the atoms' charges, and gives any maximum of the density on a bond between two like atoms of a non-metal or metalloid to those atoms.", "Electrons between the atoms, as in an electride, count as an atom's unless the density has a maximum there.", "The values leave out spin–orbit coupling."], "caution": "The crystal's structure or ground state is in some doubt; see the notes after the results.", "structure": {"cell": {"a": 5.483, "c": 2.8}, "sites": [["Pt", "3j", 0.5045, 0.4955, 0], ["Ag", "1b", 0, 0, 0.5], ["B", "1d", "1/3", "2/3", 0.5]], "relaxed_in": "r²SCAN", "starting_structure": "a calculated one from the Alexandria database"}, "values": {"mean_charges_e": {"Pt": -0.3, "Ag": 0.38, "B": 0.54}, "mean_basin_volumes_Å3": {"Pt": 17.3, "Ag": 15.6, "B": 5.4}}, "ground_state": {"method": "r²SCAN", "program": "our DFT code", "energy_above_hull_meV_per_atom": 12, "magnetic_order": "none"}, "notes_on_the_results": {"notes": ["The remaining notes are on the crystal's structure and ground state.", "The crystal's relaxation began in space group C2 with 5 atoms in the primitive cell, and ended within 0.03 Å of the higher symmetry of space group P-6m2.", "The crystal lies 12 meV per atom above another structure of this formula, one from OQMD in space group C2/m."]}, "run_times": {"this_property": ["Our DFT code, r²SCAN single point with Bader charges (5 atoms, 1,248 k-points): 52 s on 4 vCPUs (Intel Xeon)."]}}